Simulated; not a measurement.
{"property": "formation energy and charge levels of a defect in a 2D semiconductor or insulator", "host": "monolayer TiS₃ (ZrSe₃ type)", "formula": "TiS3", "defect": "a vacancy on a site of Ti", "symbol": "v_Ti", "series": ["Atoms on a site of Ti, in monolayer TiS₃, with what is put in changing", "Monolayers with a vacancy on the site of a cation, with the host changing"], "method": "Plane-wave PAW DFT in our DFT code, on a free-standing monolayer that repeats only in its plane, with no symmetry and no vibrations. r²SCAN+rVV10 made 103 rough relaxations in a cell of 64 sites at one k-point, from different sites, remade bonds, random moves and net spins, and from the lowest neutral shapes among 120 relaxations in the learned potential PET-MAD and in another. r²SCAN+rVV10 relaxed the lowest few at each charge in the main cell of 192 sites at Γ, and HSE06, which has no dispersion here, relaxed the lowest few of those, and each charge's shape at the next. r²SCAN+rVV10 also tried HSE06's lowest. rev-vdW-DF2 relaxed only r²SCAN+rVV10's lowest, or failing that HSE06's. Each of these three functionals has its own lattice, which is held. Forces were brought under 0.025 eV/Å. The charges from −2 to +2 were tried. The screened hybrid is a single point on HSE06's structure. It is r²SCAN with a share of exact exchange that follows the sheet's calculated screening, from 8% at short range to 100% at long range. Spin–orbit coupling is only in the values that name it, which are single points with any moment along the normal. Each listed charge's lowest state in the main cell was tested by our DFT code's search for lower electronic states. A charged cell is corrected to a lone defect by our own form of the dielectric-slab correction (after Komsa and others, Phys. Rev. X 4, 031044), with r²SCAN+rVV10's static polarisabilities and the far atoms' potentials. The large cell has 320 sites.", "lab_check_and_known_error": "This kind missed its lab check for levels, sites and ionisation energies, and passed it for the type of doping. The levels were measured by tunnelling in Mo and W dichalcogenides on substrates, while these sheets are free, and are themselves uncertain by 0.1 to 0.35 eV. With spin–orbit shifts added, HSE06's one-electron levels missed 21 measured depths by 0.30 eV on average (14% of the gap, against a mark of 10%), mostly by being shallower, and ordered 87% of clearly different pairs rightly. Its charge transition levels missed 12 by 0.29 eV (15%), the screened hybrid's by 0.27 (14%), and both ordered only 55% rightly. HSE06 had the measured type of doping in 24 of 26 cases, and the site, shape or spin in 10 of 14, some of them measured on thicker crystals, and two hosts' ionisation energies missed by 3% on average. Before doubtful measurements were set aside those were 25 of 29, 10 of 15 and, for three hosts, 6%. No formation energy was checked against a measurement. In r²SCAN+rVV10, and mostly in Mo and W dichalcogenides, a cell about twice as large moved formation energies and levels by 0.02 eV on average (under 1% of the mean energy or gap), though a shallow carrier's can move by 0.2. In that functional VASP repeated 49 formation energies to 0.02 eV on average (0.7% of their mean size), and 99 levels to under 0.01 eV (0.3% of the gap). In 59 cases from across this kind, a search with three times the starts found an HSE06 state that was over 0.1 eV lower (4% of a typical gap) at 10 of 195 charges, by up to 0.85 eV, though at none in a Mo or W dichalcogenide.", "definitions": "A defect counts as named while its guests stay near their sites and no other atom leaves its own by most of a bond. Other defects of the same atoms, such as swaps, weren't searched in full. Charge transition levels are thermodynamic, between the lowest shapes and spins found at each charge, and include the weakly screened energy of charging a sheet in vacuum. Of the band gaps, only the screened hybrid's and G₀W₀'s have that energy too, so a level just beyond another method's edge (a negative depth) can be inside a free sheet's gap. The screened hybrid's depths can be a few tenths of an eV too large, as its gap is mostly wider than G₀W₀'s and lacks spin–orbit coupling. A substrate or a dielectric would narrow the gap, and make donors and acceptors shallower. A carrier spreads over the cell if its mean weight on the outer half of the atoms is over 60% of that on all. A charge that is only such a carrier isn't counted, and a method that doesn't hold a charge has no value for its levels. A defect that is positive at mid-gap acts as a donor, and one that is negative as an acceptor, while a neutral one may still be a deep trap. There two charges are given where a level lies within 0.1 eV, and a neutral defect's spread carrier counts as given up. The screening length is 2π times the in-plane polarisability. One-electron levels are Kohn–Sham eigenvalues above that method's valence band, aligned by the far atoms with no charge correction. They're among the ten bands on either side of the last filled one, less those that spread over the cell. Without spin or spin–orbit coupling each holds two electrons. HSE06's solid reservoirs have r²SCAN+rVV10's cells, which are scaled to its own minimum unless they hold layers, chains or molecules. In a limit that is rich in one of the host's elements, the monolayer sets the other's, and no further compound is considered. A method in which the monolayer is unstable against its elements has no such limits. Heights count from the bent sheet, and nearest atoms are in Å from the defect's middle, with z along the normal. Moments are Hirshfeld's. A small v is a vacancy.", "notes": ["In r²SCAN+rVV10 neutral v_Ti is metastable, since the same atoms are lower as another defect, which is described at the end. No barrier between them was calculated, and no other neutral value is of that form.", "In HSE06 the level to the charge +2 lies well inside the valence band, and isn't listed.", "In HSE06 the level to the charge +1 lies well inside the valence band, and isn't listed.", "In HSE06 the level to the charge -2 lies well inside the conduction band, and isn't listed.", "In HSE06 the charge -1 is stable over less than 0.15 eV, which is within the method's error."], "host_values": {"lattice_constants_Å": {"HSE06": [3.395, 5.007], "r²SCAN+rVV10": [3.401, 5.007], "rev-vdW-DF2": [3.396, 4.993]}, "bonds_in_HSE06_Å": {"S–S": [2.03], "Ti–S": [2.44, 2.47, 2.66]}, "band_gap_eV": {"HSE06": 1.09, "screened hybrid": 1.51, "r²SCAN+rVV10": 0.52, "rev-vdW-DF2": 0.3, "r²SCAN+rVV10 with spin–orbit coupling": 0.52, "G₀W₀ from r²SCAN, on HSE06's structure": 1.37}, "valence_band_from_the_vacuum_eV": {"HSE06": -5.76, "screened hybrid": -6.03, "r²SCAN+rVV10": -5.59, "rev-vdW-DF2": -5.58, "r²SCAN+rVV10 with spin–orbit coupling": -5.59}, "static_screening_length_in_r²SCAN+rVV10_Å": 69.6, "formation_energy_eV_per_formula_unit": {"HSE06": -4.48, "r²SCAN+rVV10": -4.47, "rev-vdW-DF2": -4.16}}, "formation_energy_when_neutral_eV": {"caution": "Some of these results are doubtful; see the notes after them.", "from hcp Ti": {"HSE06": 6.57, "r²SCAN+rVV10": 6.62, "rev-vdW-DF2": 6.1, "r²SCAN+rVV10 in the large cell": 6.63}, "Ti-rich": {"HSE06": 6.57, "r²SCAN+rVV10": 6.62, "rev-vdW-DF2": 6.1}, "S-rich": {"HSE06": 2.08, "r²SCAN+rVV10": 2.15, "rev-vdW-DF2": 1.94}, "notes_on_the_results": {"caution": ["At the charge 0 the same atoms were 0.1 eV lower as another defect, in r²SCAN+rVV10, which isn't counted."]}}, "charge_with_the_Fermi_level_at_mid_gap": {"HSE06": "0", "screened hybrid": "0", "r²SCAN+rVV10": "0", "rev-vdW-DF2": "0"}, "charges_stable_within_the_gap": {"HSE06": [0, -1], "screened hybrid": [0, -1]}, "charge_transition_levels": [{"transition": "(0/-1)", "caution": "Some of these results are doubtful; see the notes after them.", "from_the_vacuum_eV": {"HSE06": -4.82, "screened hybrid": -5.0, "r²SCAN+rVV10": -5.02, "rev-vdW-DF2": -5.08, "r²SCAN+rVV10 with spin–orbit coupling": -5.02, "r²SCAN+rVV10 in the large cell": -5.01}, "above_the_valence_band_eV": {"HSE06": 0.95, "screened hybrid": 1.03, "r²SCAN+rVV10": 0.57, "rev-vdW-DF2": 0.5, "r²SCAN+rVV10 with spin–orbit coupling": 0.57, "r²SCAN+rVV10 in the large cell": 0.58}, "below_the_conduction_band_eV": {"HSE06": 0.14, "screened hybrid": 0.48, "r²SCAN+rVV10": -0.05, "rev-vdW-DF2": -0.2, "r²SCAN+rVV10 with spin–orbit coupling": -0.05, "r²SCAN+rVV10 in the large cell": -0.06}, "notes_on_the_results": {"caution": ["At the charge 0 the same atoms were 0.1 eV lower as another defect, in r²SCAN+rVV10, which isn't counted."]}}], "agreement_of_the_methods": "HSE06, r²SCAN+rVV10 and rev-vdW-DF2 agree on the sign of the formation energy from the elements, and span 0.52 eV, or 8% of the largest. HSE06, screened hybrid, r²SCAN+rVV10 and rev-vdW-DF2 agree on its charge at mid-gap. From the vacuum, the 4 functionals' (0/-1) levels span 0.26 eV, or 24% of HSE06's gap.", "states": [{"charge": 0, "method": "HSE06", "net_spin_μB": 0, "structure": "One S lies 1.10 Å inwards and 0.56 Å sideways from a site of S, with 2 S at 2.00 and 2.12 Å and 1 Ti at 2.36 Å. One S lies 1.10 Å inwards and 0.56 Å sideways from a site of S, with 2 S at 2.00 and 2.12 Å and 1 Ti at 2.36 Å. A site of Ti is empty, and around it S–S is 3.24 (×2), 3.33 (×2), 3.37 (×2), 3.44 and 3.63 (×2) Å, against 3.15, 3.28 and 3.40 Å in the perfect sheet.", "Bader_charges_e": ["S -0.04", "S -0.04"], "one_electron_levels_in_the_gap_eV": {"HSE06": [], "r²SCAN+rVV10 with spin–orbit coupling": []}, "nearest_atoms": ["S 1.36 -0.56 1.77", "S -1.36 0.56 1.77", "S 2.04 0.95 2.89", "S -2.04 -0.95 2.89", "S 1.72 -0.09 -0.26", "S -1.72 0.09 -0.26", "Ti 3.61 -0.01 1.34", "Ti -3.61 0.01 1.34", "S 0.02 2.73 0.45", "S -0.02 -2.73 0.45", "S 1.72 -3.95 2.78", "S -1.72 3.95 2.78", "S -3.47 2.55 0.47", "S 3.47 -2.55 0.47", "S -5.13 1.02 2.87", "S 5.13 -1.02 2.87", "Ti -1.69 2.62 -1.24", "Ti 1.70 -2.62 -1.24"], "next_states_found": [{"higher_by_eV": {"HSE06": 0.18}, "net_spin_μB": 0, "structure": "One S lies 0.30 Å outwards and 1.19 Å sideways from a site of Ti, with 2 S at 2.02 and 2.11 Å and 1 Ti at 2.44 Å. From it, that site's other neighbours are 3 S at 2.88 and 3.46 (×2) Å. One S lies 0.34 Å outwards and 0.95 Å sideways from a site of S, with 1 S at 1.95 Å and 1 Ti at 2.40 Å. One S lies 0.35 Å outwards and 1.05 Å sideways from a site of S, with 1 S at 1.95 Å and 1 Ti at 2.40 Å. A site of S is empty, and around it S–Ti is 2.37 Å, against 2.47 Å in the perfect sheet. Of the host's atoms, these have drawn apart: S–Ti from 2.47 to 3.17 Å and S–Ti from 2.47 to 3.19 Å."}, {"higher_by_eV": {"HSE06": 1.77}, "net_spin_μB": 0, "structure": "One S lies 0.21 Å outwards and 1.31 Å sideways from a site of Ti, with 2 S at 2.04 and 2.09 Å and 1 Ti at 2.50 Å. From it, that site's other neighbours are 4 S at 3.09, 3.34, 3.55 and 3.78 Å. One S lies 1.33 Å outwards and 0.55 Å sideways from a site of S, with 2 S at 2.05 and 2.10 Å. From it, that site's other neighbours are 2 Ti at 3.39 and 3.80 Å. One S lies 2.09 Å from the sheet's middle plane, in line with a site of S on the sheet's far side along the normal, with 2 S at 2.04 and 2.09 Å. One S lies 0.61 Å outwards and 1.14 Å sideways from a site of S, with 2 S at 2.00 and 2.10 Å and 1 Ti at 2.51 Å. A site of S is empty. A site of S is empty."}]}, {"charge": -1, "method": "HSE06", "net_spin_μB": 1, "structure": "One S lies 0.28 Å outwards and 1.19 Å sideways from a site of Ti, with 2 S at 2.02 and 2.10 Å and 1 Ti at 2.43 Å. From it, that site's other neighbours are 5 S at 2.86, 3.45, 3.54 (×2) and 3.70 Å. A site of S is empty, and around it S–Ti is 2.37 Å, against 2.47 Å in the perfect sheet. Those two sites are 2.47 Å apart.", "largest_moments_μB": ["S 0.42", "S 0.41", "Ti 0.07"], "Bader_charges_e": ["S -0.01"], "one_electron_levels_in_the_gap_eV": {"HSE06": [], "r²SCAN+rVV10 with spin–orbit coupling": ["0.12: filled"]}, "charge_correction_eV": 0.7, "nearest_atoms": ["S 0.18 0.08 1.66", "S 1.04 1.47 2.85", "S 0.78 0.48 -0.32", "Ti 2.57 0.45 1.36", "S -2.70 0.46 -0.37", "S -0.96 3.11 0.48", "S -2.95 1.44 3.09", "S -0.96 -2.22 0.40", "S -2.97 -0.52 3.12", "S 0.75 -3.46 2.74", "S 2.47 -2.06 0.46", "Ti -4.30 0.45 1.31", "S 4.14 -0.56 2.88", "Ti 0.72 -2.13 -1.28"]}], "lowest_neutral_shapes_of_the_search": [{"method": "r²SCAN+rVV10, roughly, in the small cell", "above_the_lowest_eV": 0.0, "net_spin_μB": 0, "structure": "One S lies 1.12 Å inwards and 0.63 Å sideways from a site of S, with 2 S at 2.00 and 2.16 Å and 1 Ti at 2.36 Å. One S lies 1.12 Å inwards and 0.63 Å sideways from a site of S, with 2 S at 2.00 and 2.16 Å and 1 Ti at 2.36 Å. A site of Ti is empty, and around it S–S is 3.25 (×2), 3.30 (×2), 3.40 (×2), 3.42 and 3.54 (×2) Å, against 3.15, 3.29, 3.40 and 3.42 Å in the perfect sheet."}, {"method": "r²SCAN+rVV10, roughly, in the small cell", "above_the_lowest_eV": 0.03, "net_spin_μB": 0, "structure": "One S lies 0.32 Å outwards and 1.19 Å sideways from a site of Ti, with 2 S at 2.03 and 2.14 Å and 1 Ti at 2.44 Å. From it, that site's other neighbours are 5 S at 2.86, 3.43, 3.51, 3.78 and 4.08 Å. A site of S is empty, and around it S–Ti is 2.39 Å, against 2.49 Å in the perfect sheet. Those two sites are 2.49 Å apart."}, {"method": "r²SCAN+rVV10, roughly, in the small cell", "above_the_lowest_eV": 0.24, "net_spin_μB": 0, "structure": "One S lies 0.13 Å outwards and 1.11 Å sideways from a site of S, with 2 S at 1.99 and 2.19 Å. From it, that site's other neighbours are 1 Ti at 3.73 Å. One S lies 1.09 Å inwards and 0.76 Å sideways from a site of S, with 2 S at 1.99 and 2.16 Å and 1 Ti at 2.54 Å. A site of Ti is empty, and around it S–S is 1.99 Å, against 2.04 Å in the perfect sheet."}, {"method": "r²SCAN+rVV10, roughly, in the small cell", "above_the_lowest_eV": 0.44, "net_spin_μB": 0, "structure": "One S lies 1.11 Å outwards and 0.70 Å sideways from a site of Ti, with 2 S at 1.90 and 2.49 Å. From it, that site's other neighbours are 5 S at 3.04, 3.24, 3.30, 3.60 and 3.68 Å. One S lies 0.39 Å inwards and 1.32 Å sideways from a site of S, with 2 S at 1.90 and 2.33 Å. From it, that site's other neighbours are 1 Ti at 3.76 Å. A site of S is empty."}], "the_same_neutral_atoms_as_another_defect": {"lower_by_eV": {"HSE06": -0.1, "r²SCAN+rVV10": 0.14}, "method": "HSE06", "net_spin_μB": 0, "structure": "One S lies 0.05 Å inwards and 0.50 Å sideways from a site of Ti, with 4 S at 2.06, 2.18, 2.30 and 2.44 Å. From it, that site's other neighbours are 3 S at 2.70, 3.18 and 3.24 Å. A site of S is empty, and around it S–Ti is 2.44 Å, against 2.47 Å in the perfect sheet. Those two sites are 2.47 Å apart."}, "run_times": ["r²SCAN+rVV10 single point in our DFT code (64 atoms): 19 s on 4 vCPUs (AMD EPYC).", "r²SCAN+rVV10 rough relaxations of the search, up to eight in turn, in our DFT code, 19 runs (63 atoms): 38 to 1,604 s each on 4 vCPUs (AMD EPYC, Intel Xeon).", "relaxations with a learned potential, and not DFT (63 atoms): 12 s on one shared H100.", "relaxations with the learned potential PET-MAD, and not DFT (63 atoms): 104 s on 16 vCPUs (Intel Xeon).", "r²SCAN+rVV10 single point in our DFT code, 6 runs (191 to 192 atoms): 58 to 288 s each on 16 vCPUs (AMD EPYC, Intel Xeon).", "r²SCAN+rVV10 relaxation in our DFT code, 17 runs (191 atoms): 94 to 554 s each on 16 vCPUs (AMD EPYC, Intel Xeon).", "HSE06 single point in our DFT code (192 atoms): 14 s on one H200.", "HSE06 relaxation in our DFT code, 6 runs (191 atoms): 244 to 1,484 s each on 16 vCPUs (AMD EPYC).", "HSE06 relaxation in our DFT code, 6 runs (191 atoms): 13 to 20 s each on one H200.", "r²SCAN+rVV10 search for a lower electronic state in our DFT code, 6 runs (191 atoms): 258 to 2,115 s each on 16 vCPUs (AMD EPYC, Intel Xeon).", "HSE06 search for a lower electronic state in our DFT code, 3 runs (191 atoms): 38 to 63 s each on one H200.", "HSE06 relaxation in our DFT code (191 atoms): 26 s on one H100.", "HSE06 search for a lower electronic state in our DFT code, 4 runs (191 atoms): 50 to 67 s each on one H100.", "screened hybrid single point in our DFT code (192 atoms): 42 s on one H200.", "screened hybrid single point with a search for a lower electronic state in our DFT code, 2 runs (191 atoms): 58 to 83 s each on one H100.", "rev-vdW-DF2 single point in our DFT code (192 atoms): 39 s on 16 vCPUs (AMD EPYC).", "rev-vdW-DF2 relaxation with a search for a lower electronic state in our DFT code, 4 runs (191 atoms): 138 to 827 s each on 16 vCPUs (AMD EPYC, Intel Xeon).", "r²SCAN+rVV10 spin–orbit single point in our DFT code (192 atoms): 20 s on one H200.", "r²SCAN+rVV10 spin–orbit single point with a search for a lower electronic state in our DFT code, 2 runs (191 atoms): 28 to 73 s each on one H100.", "r²SCAN+rVV10 single point in our DFT code (320 atoms): 13 s on one H200.", "r²SCAN+rVV10 relaxation in our DFT code (319 atoms): 35 s on one H100.", "screened hybrid single point with a search for a lower electronic state in our DFT code, 2 runs (191 atoms): 50 to 116 s each on one H200.", "r²SCAN+rVV10 spin–orbit single point with a search for a lower electronic state in our DFT code, 2 runs (191 atoms): 23 to 38 s each on one H200.", "r²SCAN+rVV10 relaxation in our DFT code, 2 runs (319 atoms): 16 to 23 s each on one H200.", "r²SCAN+rVV10 relaxation in our DFT code (319 atoms): 794 s on 32 vCPUs (Intel Xeon)."]}